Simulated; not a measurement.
{"formula": "Ta2NbRu3", "space_group": "Pmma", "property": "optical response and colour of a metal", "method": {"name": "r²SCAN", "program": "dft", "known_error": "In our tests on 21 metals, its reflectance near 633 nm missed the measured one by 4 percentage points in the median, but by 19 to 28 in copper, TiN and AuAl₂, and in an earlier test by 38 in VN."}, "notes": ["The spectrum is that of independent particles, without local fields or spin–orbit coupling. The free electrons' damping isn't calculated, but taken as 0.1 eV. The transitions between bands are smeared by 0.1 eV, and their lifetimes, which would smooth peaks and dips, are left out.", "A reflectance is a flat surface's at normal incidence, and the colour is that of its mirror reflection in daylight. They and ε are means over polarisations. The film is free-standing and has that mean ε, and the sunlight is AM1.5G. The sphere is far smaller than the wavelength, and a value for a range is a mean over photon energy. The dip is the lowest clear local minimum from 390 to 750 nm, and its place is only rough.", "The lowest plasmon is taken as the first energy at which ε₁ rises through zero with an ε₂ under 2, or under 5 if that zero is sharp. The strongest peak of energy loss can lie far higher. Over 8 eV ε₁ often grazes zero, so the plasmon can be many eV wide, and another zero could have counted. Its energy hasn't been tested against measurement."], "values": {"unscreened_plasma_energy_of_free_electrons_eV": 4.3, "least_unscreened_plasma_energy_over_polarisations_eV": 2.65, "polarisation_of_plasmon_and_onset": "along b", "lowest_plasmon_eV": 15.04, "interband_onset_eV": null, "reflectance_percent": {"450 nm": 57, "550 nm": 55, "633 nm": 56, "650 nm": 57}, "permittivity_at_633_nm": {"ε1": 9.0, "ε2": 30}, "dip_in_reflectance": {"wavelength_nm": 570, "reflectance_percent": 55}, "interband_ε2": {"0.5 eV": 57, "0.75 eV": 46, "1 eV": 39, "1.25 eV": 36, "1.5 eV": 34, "2 eV": 29, "3 eV": 30, "5 eV": 16}, "colour_CIELAB": {"L*": 80, "a*": 0, "b*": -1, "C*": 1}, "sunlight_absorbed_by_an_opaque_piece_percent": 41, "daylight_through_a_10_nm_film_percent": 14, "width_of_hyperbolic_range_eV": 0.0, "absorption_of_a_small_sphere_in_water_um2_per_um3": {"400 to 700 nm": 7.8, "700 to 1350 nm": 3.6}, "mean_interband_ε2_from_800_to_2500_nm": 41}, "structure": {"cell": {"a": 13.634, "b": 3.048, "c": 4.545}, "sites": [["Ta", "4i", 0.0774, 0, 0.1991], ["Nb", "2e", 0.25, 0, 0.6869], ["Ru", "2f", 0.25, 0.5, 0.1819], ["Ru", "4j", 0.0928, 0.5, 0.6874]], "relaxed_in": "r²SCAN", "starting_structure": "a calculated one, made by putting other elements into a structure from the Materials Project or the Crystallography Open Database and relaxing it with the learned potential PET-OMat"}, "ground_state": {"method": "r²SCAN", "program": "dft", "energy_above_hull_meV_per_atom": 47, "magnetic_order": "none"}, "notes_on_the_results": {"notes": ["The free electrons' plasma energy is 4.30 eV (2.7 along a, 5.0 along b and 4.8 along c). The plasmon is given for light polarised along b, where the crystal conducts best. That polarisation's ε₁ first rises through zero at 0.93 eV, but with an ε₂ of 33 that is too damped to count as a plasmon. The lowest zero that is sharp, or has little loss, is the plasmon at 15.04 eV.", "For light polarised along b, the ε₂ of the transitions between bands is already over 1 at 0.3 eV, the lowest energy that is looked at, so no onset is given. A clear window, in which it stays under 1 just above the plasmon, is looked for only where the plasmon lies under 5 eV.", "At 633 nm, depending on the polarisation, it reflects 55% along a, 59% along b and 55% along c, a contrast of 4 points.", "The absorption of a small sphere of it in water has no strong, clear peak between 0.5 and 5 eV, but rises to 33 μm² per μm³ by 5 eV. The sphere's plasmon needs ε₁ near −3.5 and a small ε₂.", "From 0.3 eV, the lowest energy that is looked at, to 0.93 eV, ε₁ is negative for one polarisation and positive for another, and that is the widest of several such stretches. But to count as hyperbolic it has to be larger in size than ε₂ in both, and no such range is 0.05 eV wide. Within that stretch it comes nearest at 0.76 eV, where ε is 19 + 61i along a, −15 + 45i along b and −2.6 + 45i along c."]}, "run_times": {"this_property": ["r²SCAN single point with independent-particle optics (12 atoms, 336 k-points, 168-point k-mesh for the optics, 209 bands, k·p interpolation between the k-points): 3.0 min on 4 vCPUs (AMD EPYC)."]}}